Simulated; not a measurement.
{"formula": "CaIBr", "space_group": "P2_1/m", "property": "spin–orbit splittings at the band edges", "method": {"name": "r²SCAN with spin–orbit coupling", "program": "dft", "known_error": "In our tests on 11 semiconductors with no atom heavier than tellurium, r²SCAN's split-off energies were typically 5% under the measured ones (in Carrier and Wei, arXiv:cond-mat/0403409), while its gaps are usually too narrow, and its spin splittings have had only one test against measurement (Sakano et al., arXiv:1205.3005)."}, "notes": ["The bands, and so the gap, were made self-consistent with spin–orbit coupling, with no atom moved.", "The crystal has an inversion, which with time reversal keeps every level twofold, so no band's spins are split.", "Coordinates of k are in the reciprocal axes of the conventional cell.", "The remaining notes are on the crystal's structure and ground state.", "The gap of a halide in r²SCAN+rVV10 is typically 25 to 35% too narrow, by our tests.", "With spin–orbit coupling a gap in r²SCAN+rVV10 is usually too narrow, so it needn't be nearer the real one than the gap without."], "values": {"r²SCAN_gap_without_the_coupling_eV": 4.17, "r²SCAN_gap_with_the_coupling_eV": 3.91, "valence_top_at": "Γ", "conduction_bottom_at": "near k = (0.49, 0.49, −0.5)", "valence_spin_splitting_meV": 0, "valence_spin_splitting_coefficient_α_eV_Å": 0, "conduction_spin_splitting_meV": 0, "conduction_spin_splitting_coefficient_α_eV_Å": 0}, "structure": {"cell": {"a": 7.525, "b": 4.351, "c": 7.359, "beta": 112.37}, "sites": [["Ca", "2e", 0.2403, 0.25, 0.4967], ["I", "2e", 0.4848, 0.25, 0.2372], ["Br", "2e", 0.9997, 0.25, 0.7257]], "relaxed_in": "r²SCAN+rVV10", "starting_structure": "a calculated one from the Alexandria database"}, "ground_state": {"method": "r²SCAN+rVV10", "program": "dft", "energy_above_hull_meV_per_atom": 9, "magnetic_order": "none"}, "notes_on_the_results": {"notes": ["Without the coupling, neither edge is a threefold level that lies clear of the other bands, so no split-off energy is given."]}, "run_times": {"this_property": ["r²SCAN single point, 2 runs (6 atoms): 5 s (48 k-points) and 9 s (180 k-points) on 4 vCPUs (AMD EPYC).", "r²SCAN single point with band energies, 3 runs (6 atoms, 48 k-points): from 3 s (bands at 10 k-points) to 25 s (bands at 108 k-points) on 4 vCPUs, summing to 43 s.", "r²SCAN+SOC single point with band energies (6 atoms, 48 k-points, with a search for the band edges over many further k-points): 11 s on 16 vCPUs (Intel Xeon).", "Together these used 6.7 vCPU-minutes."]}}